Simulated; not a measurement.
{"series": "Ir(CH3NC(CH3)NCH2)*, on the clean faces of conductors", "what_changes": "the face", "about": "These values are gathered from the members' own records, and the series may have further members that aren't given here. A pair of members is compared in the methods that have both. The methods disagree on it if two put it in opposite orders, each by more than any stated margin, and it's otherwise too close to tell if one is within that margin. Signs are counted likewise. A percentage is null where the mean size is within the margin. Agreement between methods doesn't show that they're right.", "quantities": [{"quantity": "the energy of Ir(solid) + 4 CH4(g) + 2 NH3(g) → Ir(CH3NC(CH3)NCH2)* + 7 H2(g), in eV", "methods_and_checks": ["Plane-wave PAW DFT. rev-vdW-DF2 made the structures and vibrations, from starts that learned potentials proposed, and r²SCAN+rVV10, optB88-vdW and RPBE are single points on those structures. optB88-vdW is close kin to rev-vdW-DF2, so their agreement shows little, and RPBE has no dispersion, so it binds large fragments too weakly. A star marks what is adsorbed. Each fragment is alone in its cell on a clean face, where a film that grows is crowded and rough. Energies are electronic, with no zero-point energy unless they say so. Against 9 binding energies of H, O and small molecules on Ru, Rh and Ir, derived from measurements, the mean absolute error was 0.33 eV (29% of the mean size) in rev-vdW-DF2, 0.49 (43%) in r²SCAN+rVV10, 0.33 (29%) in optB88-vdW and 0.29 (25%) in RPBE. In rev-vdW-DF2, all of them were too strong. RPBE's error is mostly that of NH₃ and two alkanes, which it binds too weakly or not at all. In rev-vdW-DF2, 7 differences between them of over 0.2 eV (0.61 on average) were 25% off, and 100% had the right sign. So rev-vdW-DF2 missed our pass mark (0.2 eV and 25%, with differences under 50% off and 85% right in sign). Trends between faces are barely tested. No measured case had a halogen, a precursor or a large ligand, or was on Mo or a compound. In all 26 whole reactions that were checked against tabulated enthalpies (of metal halides, carbonyls and RuO₄), all four methods put the way from the gaseous precursor to the film too far uphill, by a mean 1.6 to 1.9 eV a molecule (47% to 57% of the mean size). Their spread doesn't show this error, and how it's shared among the steps is unknown."], "members": [{"member": "Ir(111)", "rev-vdW-DF2": 4.52, "r²SCAN+rVV10": 4.94, "optB88-vdW": 4.38, "RPBE": 6.44}, {"member": "IrAl(110)", "rev-vdW-DF2": 4.9, "r²SCAN+rVV10": 5.41, "optB88-vdW": 4.74, "RPBE": 6.83}], "agreement": {"margin": 0.05, "all methods but RPBE": {"on_each_member's_sign": {"agree": 2, "disagree": 0}, "on_each_pair's_order": {"agree": 1, "disagree": 0}}, "all methods": {"on_each_member's_sign": {"agree": 2, "disagree": 0}, "on_each_pair's_order": {"agree": 1, "disagree": 0}}, "r²SCAN+rVV10 against rev-vdW-DF2": {"on_each_member's_sign": {"agree": 2, "disagree": 0}, "on_each_pair's_order": {"agree": 1, "disagree": 0}, "mean_difference": 0.465, "mean_absolute_difference_as_percent_of_the_mean_size": 9.9, "mean_absolute_difference_in_changes_between_members_as_percent_of_their_mean_size": 23.7}, "optB88-vdW against rev-vdW-DF2": {"on_each_member's_sign": {"agree": 2, "disagree": 0}, "on_each_pair's_order": {"agree": 1, "disagree": 0}, "mean_difference": -0.15, "mean_absolute_difference_as_percent_of_the_mean_size": 3.2, "mean_absolute_difference_in_changes_between_members_as_percent_of_their_mean_size": 5.3}, "RPBE against rev-vdW-DF2": {"on_each_member's_sign": {"agree": 2, "disagree": 0}, "on_each_pair's_order": {"agree": 1, "disagree": 0}, "mean_difference": 1.93, "mean_absolute_difference_as_percent_of_the_mean_size": 40.9, "mean_absolute_difference_in_changes_between_members_as_percent_of_their_mean_size": 2.6}}}]}